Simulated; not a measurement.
{"reaction": "SiMe3(nBu) → SiHMe3 + C4H8", "what": "β-Hydride elimination from nBu in butyltrimethylsilane, in the gas", "ligands": {"Me": "methyl", "nBu": "butyl"}, "about": "Each species is calculated as one uncharged molecule in vacuum, in its lowest form found, whatever its form in a real solid, liquid or vapour. Molecules are chosen to fill series, and some have never been made.", "series": ["β-Hydride elimination from nBu in MMe3(nBu), in the gas", "β-Hydride elimination from X in SiMe3X, in the gas", "β-Hydride elimination from nBu in Si(nBu)Z3, in the gas"], "method": {"program": "The DFT code, in Gaussian basis sets, with all electrons and scalar relativity (X2C).", "structures": "Shapes, conformers and spins were searched with the learned potential OrbMol-v2. The lowest few of each spin were then relaxed in PBE0-D3(BJ), which also gave the harmonic vibrations. That used x2c-TZVPPall on C and H, and the energies' basis on other atoms.", "energies": "Single points on those structures, each with a search for lower electronic states, in x2c-TZVPPall (quadruple zeta from K on) with added diffuse functions, and with no counterpoise correction. Open shells are unrestricted, and so is a singlet where that lowers it. Each species has the spin that is lowest in ωB97M-V, which is the main method. ωB97M(2) is a double hybrid.", "CCSD(T)": "On restricted Hartree–Fock orbitals, in x2c-TZVPPall, plus MP2's change on going to x2c-QZVPPall with added diffuse functions. Hf to Hg instead have cc-pwCVTZ-PP and cc-pwCVQZ-PP, with core potentials. The valence is correlated, with any shells just under it, and the rest is frozen. It isn't extrapolated to a complete basis.", "thermal_terms": "An ideal gas at 1 bar, of rigid rotors with PBE0-D3(BJ)'s unscaled harmonic vibrations. The entropy of modes under about 100 cm⁻¹ is damped by Grimme's formula. Only one conformer counts, so entropies and free energies of floppy molecules are rough. All the methods share these terms, and the spin–orbit shift.", "charges_and_bond_orders": "Intrinsic charges and spin populations come from the DFT code's own form of intrinsic atomic orbitals, and bond orders are Wiberg–Mayer indices in similar orbitals.", "spin_orbit_coupling": "Only degenerate radicals' first-order lowering is counted, from their PBE0 orbitals, or for a free atom from the DFT code's built-in PBE atom."}, "check_against_measurements": "This kind of step is unchecked, as the check had no such case. On 16 measured enthalpies of reductive elimination (of H2, CH4, SiH4 or a halogen, mostly from groups 13 and 14), ωB97M-V is off by a mean of 11 kJ/mol (3.7%), and passes the marks that were set beforehand.", "check_of_the_search": "Of 139 random reactions that were searched again, with 2.5 times the effort and other random starts, 0 of 263 species and 2 of 32 saddles came out over 4 kJ/mol lower. The largest fall in a barrier was 41 kJ/mol (13%). The reaction enthalpies moved by a mean of 0.1 kJ/mol (0.04%). That leaves out 1 whose repeat hadn't ended.", "products_less_reactants": {"enthalpy_at_298_K_kJ_per_mol": {"ωB97M-V": 120.9, "PBE0-D3(BJ)": 130.6, "r²SCAN-D4": 121.6, "ωB97M(2)": 120.9, "CCSD(T)": 117.1}, "agreement": "The 5 values agree on its sign. They span 13 kJ/mol, or 11% of ωB97M-V's.", "its_parts_kJ_per_mol": {"ωB97M-V electronic energy": 135.2, "spin–orbit shift": 0.0, "PBE0-D3(BJ) zero-point energy": -14.7, "heating to 298 K": 0.4}, "PBE0-D3(BJ)_entropy_at_298_K_J_per_mol_K": 163, "ωB97M-V_Gibbs_energy_at_1_bar_kJ_per_mol": {"298 K": 72, "500 K": 37, "700 K": 2}, "D3(BJ)_dispersion's_part_of_PBE0's_value_kJ_per_mol": 13.6}, "barrier": {"path": "One step, in the reactant's spin, in which a hydrogen moves from the ligand's β carbon to the centre, through a four-membered ring. No other mechanism was searched, and one may be faster.", "search": "It's the lowest found in 24 tries with the learned potential OrbMol-v2, refined in PBE0-D3(BJ). Only the potential's own saddle, which lies close by, was followed downhill to both sides.", "check_against_measurements": "This reaction counts as unchecked, as the check had too few cases like it. A check on 9 measured activation energies (of β-hydride elimination from alkyls of B, Al and Ga, and of the decay of SiH4, Si2H6 and GeH4) missed its marks, as only 5 gave a saddle in PBE0. With ωB97M-V added for such saddles, 9 of the same cases give one, and ωB97M-V is off by a mean of 10 kJ/mol (6.3%), and most on Si2H6, whose saddle lies under its products. Its changes between like molecules are 83% off, and too few are clear for a verdict.", "from_the_separate_reactants_to_the_saddle_without_tunnelling": {"enthalpy_at_298_K_kJ_per_mol": {"ωB97M-V": 358.1, "PBE0-D3(BJ)": 350.9, "r²SCAN-D4": 341.1, "ωB97M(2)": 364.3, "CCSD(T)": 362.2}, "agreement": "The 5 values agree on its sign. They span 23 kJ/mol, or 6% of ωB97M-V's.", "its_parts_kJ_per_mol": {"ωB97M-V electronic energy": 374.1, "spin–orbit shift": 0.0, "PBE0-D3(BJ) zero-point energy": -15.1, "heating to 298 K": -0.8}, "PBE0-D3(BJ)_entropy_at_298_K_J_per_mol_K": 4, "ωB97M-V_Gibbs_energy_at_1_bar_kJ_per_mol": {"298 K": 357, "500 K": 356, "700 K": 355}, "D3(BJ)_dispersion's_part_of_PBE0's_value_kJ_per_mol": -5.9}, "saddle_in_PBE0-D3(BJ)": {"imaginary_wavenumber_cm⁻¹": 626, "breaking": [{"bond": "C–H", "length_Å": 1.743, "order": 0.17}, {"bond": "Si–C", "length_Å": 2.318, "order": 0.28}], "forming": [{"bond": "Si–H", "length_Å": 1.618, "order": 0.46}], "moving_hydrogen's_intrinsic_charge_e": -0.22, "centre's_intrinsic_charge_e": 1.18, "atoms_Å": "Si 0.000 0.000 0.000; C -0.617 -0.399 1.771; H 0.156 -1.005 2.260; H -0.770 0.498 2.375; H -1.543 -0.978 1.773; C 1.542 1.015 0.393; H 1.288 2.079 0.379; H 1.945 0.786 1.382; H 2.312 0.855 -0.363; C 0.113 -1.746 -0.714; H 0.936 -1.817 -1.427; H -0.807 -1.983 -1.257; H 0.235 -2.502 0.064; C -1.022 0.586 -3.823; C -1.962 0.632 -2.633; C -1.448 1.325 -1.411; C -2.007 1.148 -0.165; H -0.152 -0.036 -3.614; H -0.663 1.586 -4.077; H -1.532 0.183 -4.698; H -2.303 -0.371 -2.363; H -2.869 1.189 -2.902; H -0.893 2.242 -1.593; H 0.109 0.549 -1.518; H -1.900 1.900 0.603; H -2.734 0.364 -0.002"}}, "rates": {"method": "Transition-state theory for this one path, with no tunnelling or recrossing. It's capped where the step or its reverse would outrun the collisions of hard spheres 5 Å across. It's the forward rate alone, in the high-pressure limit, so a small molecule at a reactor's pressure can be far slower, and a surface far faster. The rates aren't checked against measurements, and an error of 10 kJ/mol changes one 8-fold at 300 °C. The methods share their entropies, whose error can be tenfold too, and isn't in the spread.", "200 °C": {"log10_of_the_rate_per_s": {"ωB97M-V": -26.3, "PBE0-D3(BJ)": -25.5, "r²SCAN-D4": -24.5, "ωB97M(2)": -27.0, "CCSD(T)": -26.8}, "spread_across_methods_in_powers_of_ten": 2.6, "in_ωB97M-V": {"set_by": "the saddle", "ΔH_kJ_per_mol": 358, "log10_of_the_prefactor_of_exp(−ΔH/RT)_per_s": 13.2}}, "300 °C": {"log10_of_the_rate_per_s": {"ωB97M-V": -19.3, "PBE0-D3(BJ)": -18.7, "r²SCAN-D4": -17.8, "ωB97M(2)": -19.9, "CCSD(T)": -19.7}, "spread_across_methods_in_powers_of_ten": 2.1, "in_ωB97M-V": {"set_by": "the saddle", "ΔH_kJ_per_mol": 358, "log10_of_the_prefactor_of_exp(−ΔH/RT)_per_s": 13.3}}, "400 °C": {"log10_of_the_rate_per_s": {"ωB97M-V": -14.4, "PBE0-D3(BJ)": -13.9, "r²SCAN-D4": -13.1, "ωB97M(2)": -14.9, "CCSD(T)": -14.7}, "spread_across_methods_in_powers_of_ten": 1.8, "in_ωB97M-V": {"set_by": "the saddle", "ΔH_kJ_per_mol": 358, "log10_of_the_prefactor_of_exp(−ΔH/RT)_per_s": 13.4}}}, "species": [{"species": "SiMe3(nBu)", "name": "butyltrimethylsilane", "formula": "C7H18Si", "spin": "singlet", "starts_relaxed": {"by the learned potential": 32, "by DFT, until clearly higher": 3}, "in_PBE0-D3(BJ)": {"bonds_to_the_centre": [{"ligand": "Me", "count": 3, "distances_Å": {"Si–C": 1.876}, "bond_order": 0.89, "relaxed_force_constant_N_per_m": 281, "ligand's_intrinsic_charge_e": -0.3}, {"ligand": "nBu", "count": 1, "distances_Å": {"Si–C": 1.882}, "bond_order": 0.87, "relaxed_force_constant_N_per_m": 276, "ligand's_intrinsic_charge_e": -0.29}], "angles_degrees": {"C–Si–C": [109, 110]}, "centre's_charge_e": {"intrinsic": 1.19, "Bader": 2.84}, "dipole_moment_D": 0.08, "highest_filled_level_eV": -7.74, "orbital_gap_eV": 7.5, "zero_point_energy_kJ_per_mol": 611.7, "entropy_at_298_K_J_per_mol_K": 461, "strongest_harmonic_infrared_bands_[cm⁻¹,km/mol]": [[850, 115], [877, 146], [1271, 88], [3036, 92], [3113, 88]], "atoms_Å": "Si 0.000 0.000 0.000; C 0.033 0.139 1.871; H 0.904 -0.375 2.285; H 0.081 1.183 2.188; H -0.858 -0.306 2.319; C 1.570 0.741 -0.710; H 1.665 1.795 -0.440; H 2.455 0.220 -0.336; H 1.580 0.673 -1.800; C -0.113 -1.809 -0.486; H 0.753 -2.366 -0.120; H -0.149 -1.924 -1.572; H -1.008 -2.278 -0.070; C -5.358 0.730 -0.255; C -4.014 1.226 -0.759; C -2.840 0.448 -0.185; C -1.483 0.936 -0.681; H -5.424 0.809 0.833; H -5.512 -0.320 -0.517; H -6.185 1.302 -0.680; H -3.894 2.286 -0.512; H -3.982 1.165 -1.852; H -2.966 -0.613 -0.431; H -2.878 0.507 0.908; H -1.449 0.881 -1.776; H -1.360 1.998 -0.436"}}, {"species": "SiHMe3", "name": "trimethylsilane", "formula": "C3H10Si", "spin": "singlet", "starts_relaxed": {"by the learned potential": 16, "by DFT, until clearly higher": 1}, "in_PBE0-D3(BJ)": {"bonds_to_the_centre": [{"ligand": "H", "count": 1, "distances_Å": {"Si–H": 1.493}, "bond_order": 0.92, "relaxed_force_constant_N_per_m": 271, "ligand's_intrinsic_charge_e": -0.16}, {"ligand": "Me", "count": 3, "distances_Å": {"Si–C": 1.873}, "bond_order": 0.91, "relaxed_force_constant_N_per_m": 285, "ligand's_intrinsic_charge_e": -0.29}], "angles_degrees": {"C–Si–C": [110], "C–Si–H": [109]}, "centre's_charge_e": {"intrinsic": 1.03, "Bader": 2.81}, "dipole_moment_D": 0.59, "highest_filled_level_eV": -8.54, "orbital_gap_eV": 8.36, "zero_point_energy_kJ_per_mol": 311.5, "entropy_at_298_K_J_per_mol_K": 331, "strongest_harmonic_infrared_bands_[cm⁻¹,km/mol]": [[868, 61], [911, 317], [1273, 77], [2176, 158], [3130, 58]], "atoms_Å": "Si 0.000 0.000 0.000; H -1.474 -0.203 0.126; C 0.868 -1.176 1.171; H 0.572 -0.993 2.206; H 1.953 -1.056 1.107; H 0.632 -2.216 0.934; C 0.400 1.775 0.447; H 0.096 2.003 1.471; H -0.112 2.474 -0.218; H 1.474 1.962 0.366; C 0.504 -0.354 -1.769; H -0.006 0.313 -2.466; H 1.581 -0.216 -1.899; H 0.263 -1.381 -2.051"}}, {"species": "C4H8", "name": "1-butene", "formula": "C4H8", "smiles": "C=CCC", "spin": "singlet"}], "run_times": ["search over shapes, conformers and spins, with the learned potential OrbMol-v2, 3 runs (12 to 26 atoms): 21 to 74 s each on 4 vCPUs (AMD EPYC).", "PBE0-D3(BJ) relaxations and vibrations, in the DFT code (26 atoms): 146 s on 8 vCPUs (AMD EPYC).", "single points in four functionals, with PBE0's charges and bond orders, in the DFT code, 2 runs (26 atoms): 130 to 186 s each on 8 vCPUs (AMD EPYC).", "PBE0-D3(BJ) relaxations and vibrations, in the DFT code, 2 runs (12 to 14 atoms): 23 to 38 s each on 4 vCPUs (AMD EPYC).", "single points in four functionals, with PBE0's charges and bond orders, in the DFT code, 2 runs (12 to 14 atoms): 33 to 48 s each on 4 vCPUs (AMD EPYC).", "CCSD(T) in a triple-zeta basis, and MP2 in a quadruple-zeta one, in the DFT code, 2 runs (26 atoms): 409 to 440 s each on 32 vCPUs (AMD EPYC).", "CCSD(T) in a triple-zeta basis, and MP2 in a quadruple-zeta one, in the DFT code (14 atoms): 14 s on 16 vCPUs (AMD EPYC).", "CCSD(T) in a triple-zeta basis, and MP2 in a quadruple-zeta one, in the DFT code (12 atoms): 26 s on 8 vCPUs (AMD EPYC).", "search for the saddle point, with the learned potential OrbMol-v2 (26 atoms): 622 s on 4 vCPUs (AMD EPYC).", "PBE0-D3(BJ) saddle search and vibrations, in the DFT code (26 atoms): 127 s on 8 vCPUs (AMD EPYC)."]}